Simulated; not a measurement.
{"formula": "ZrMnGa", "space_group": "Imma", "property": "magnetic ground state among collinear orders", "method": {"name": "r²SCAN", "program": "dft", "known_error": "On metals of V to Ni other than oxides and halides in our tests, it told rightly whether a magnet has a net moment or is an antiferromagnet in 82 of 96, made strong magnets' net moments 14% too large on average, and gave moments to 13 of 22 that have no magnetic order. Its competing phases and elements may have used any of our builds. Put on one zero, their energies agreed within 0.13 meV per atom in nine of ten, but about one magnetic run in fifty ended in another state."}, "notes": ["The moments are spins alone, and a site's is that within a sphere whose radius is about 0.4 of its atom's shortest bond.", "Moments that are too large can reverse the polarisation's sign, as they do in iron.", "In our tests r²SCAN made most magnetic metals' net moments too large, a few by over half. A weak moment can be several times too large, and even a large one may not be real.", "r²SCAN's large moments on Mn made several metals' volumes over 5% too large in our tests."], "caution": "Some of these results are doubtful; see the notes after them.", "values": {"magnetic_order": "ferrimagnetic", "kind_of_order_is_decided_in_this_method": false, "net_moment_μB_per_formula_unit": 2.5, "magnetisation_T": 0.57, "site_moments_μB": {"Zr": -0.64, "Mn": 3.47, "Ga": -0.04}, "spin_polarisation_at_fermi_level_percent": -19, "list_of_orders": [{"order": "parallel spins on Mn with Zr opposed", "energy_meV_per_magnetic_atom": 0}, {"order": "spins opposed in all of the Mn–Mn pairs at 2.65 Å, half at 4.51 Å and half at 5.30 Å", "energy_meV_per_magnetic_atom": 29}, {"order": "spins opposed in none of the Mn–Mn pairs at 2.65 Å, half at 4.51 Å and none at 5.30 Å", "energy_meV_per_magnetic_atom": 32}, {"order": "spins opposed in half of the Mn–Mn pairs at 2.65 Å, half at 4.51 Å and half at 5.30 Å", "energy_meV_per_magnetic_atom": 39}]}, "structure": {"cell": {"a": 5.3, "b": 5.292, "c": 7.293}, "sites": [["Zr", "4e", 0, 0.25, 0.6231], ["Mn", "4c", 0.25, 0.25, 0.25], ["Ga", "4a", 0, 0, 0]], "relaxed_in": "r²SCAN", "starting_structure": "a calculated one from the Alexandria database"}, "ground_state": {"method": "r²SCAN", "program": "dft", "energy_above_hull_meV_per_atom": 38}, "notes_on_the_results": {"notes": ["By their coarse meshes of k-points, the list's energies can be several meV off.", "The polarisation is averaged over about 0.1 eV, and is negative since it favours the minority spin.", "The magnetic order is undecided, since the lowest states are too close to rank with confidence. One of them has opposed spins and no net moment, and the values are for another.", "This is the lowest state found from 11 collinear starts. The list's distances and energies, per Mn, are from rougher runs with fewer k-points, on the structure relaxed from parallel spins. With the two compared states relaxed and with the full k-points, the best other state whose large spins aren't parallel lies 2.2 meV per Mn higher. The list leaves out further states, from +44 up.", "The best other state, which lay at +29 meV per Mn in the rougher runs, has relaxed into a structure that differs from the ground state's by a strain of up to 2.5% and shifts of up to 0.03 Å. A start with parallel spins that is relaxed from there reaches no clearly lower form."]}}